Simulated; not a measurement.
{"material": "bilayer HfS₃", "family": "van der Waals bilayers", "design": {"layer": "HfS3"}, "joint": "bilayer HfS₃", "method": "Two layers in vacuum, at 0 K, with their atoms and lattice relaxed in r²SCAN+rVV10 (PAW, 500 eV, and 700 eV for the lattice). They are also pressed up to 1.2 Å closer and relaxed again, and the lower minimum is kept. Stiffnesses are those between the layers' centres of mass, with each plane of atoms free to move as a whole, and that for shear is the mean of two directions. The parted layers keep the joint's lattice. Where a crystal has two unlike gaps that alternate, only one is calculated. Band gaps are found on a k-mesh, where any spin–orbit shift is r²SCAN's, and any shift to HSE06 is interpolated from a mesh that may be coarser. Energies and forces have no spin–orbit coupling or dipole correction. No other stacking, magnetic order or charge-density wave is sought.", "check_against_measurements": {"summary": "Against the shear modes of few-layer graphene, hBN and 18 stacks of chalcogenides, measured by Raman scattering or pump and probe, the mean shear stiffness was 38% off in a change between two of them, and it met the check's bar only without Bi₂Te₃ (Zhao et al., 2014), which had been set aside beforehand. It was too low in every case, and by 26 to 62% in the tellurides, among them MnBi₂Te₄ (Bartram et al., 2022), the only magnet or ternary, and one crystal's softer direction was threefold off (Froehlicher et al., 2017). Against breathing modes the normal stiffness was too low in 17 of 20 crystals, and most of its error is from Bi₂Te₃ and MnBi₂Te₄, whose measurements others contradict. The gap was 0.15 Å wider on average than 26 bulk crystals' (Crystallography Open Database), or 0.08 Å without the four whose outermost atoms are pnictogens. The work of separation missed its bar, and at 0.19 J/m² off in a change did no better than predicting none.", "properties": {"shear stiffness": {"bar": "met", "least_change_taken_as_resolved": "40%"}, "normal stiffness": {"bar": "missed, with an error in a change of 76% on all 20 crystals, against a bar of 28%, and 104% for predicting no change", "least_change_taken_as_resolved": "80%"}, "gap between the layers": {"bar": "missed, with an error in a change of 0.33 Å, against a bar of 0.15, and 0.64 for predicting no change", "least_change_taken_as_resolved": "0.35 Å"}}, "failed": {"work of separation": "an error in a change of 0.19 J/m², against a bar of 0.10 and 0.19 for predicting no change"}}, "start": "The layers began as they lie in a library's structure of the crystal, which a learned potential had relaxed. Their gap began at 3.42 Å. Once relaxed, they were pressed 1.2 Å closer and relaxed again, which led to the same energy, within 0.002 J/m².", "spins": "The calculation has no spin polarisation.", "k_mesh": [15, 11], "values": {"normal_stiffness_GPa_per_nm": 64.7, "breathing_mode_per_cm": 27.0, "breathing_mode_share_of_rigid_motion": 1.0, "shear_stiffness_GPa_per_nm": 19.6, "shear_modes_per_cm": [13.1, 16.5], "gap_between_outermost_nuclei_angstrom": 3.038, "nearest_atoms": "S–S", "nearest_distance_angstrom": 3.64, "work_of_separation_J_per_m2": 0.33, "rigid_pull_angstrom_and_J_per_m2": [[-0.3605, 0.07], [-0.1805, 0.0145], [-0.0005, 0.0], [0.1795, 0.0097], [0.3595, 0.0322], [0.5395, 0.0603], [0.7195, 0.0896], [0.8995, 0.1177], [1.0795, 0.1433]], "one_layer_as_it_lies_in_the_joint": {"method": "HSE06 plus r²SCAN's spin–orbit shift", "band_gap_eV": 2.02}, "bilayer": {"method": "HSE06 plus r²SCAN's spin–orbit shift", "band_gap_eV": 2.01}}, "structure_before_relaxing": {"lattice_angstrom": [[3.6277, 0.0, 0.0], [0.0, 5.1825, 0.0], [0.0, 0.0, 30.24]], "symbols": ["Hf", "Hf", "S", "S", "S", "S", "S", "S", "Hf", "Hf", "S", "S", "S", "S", "S", "S"], "positions_angstrom": [[2.721, 0.719, 11.839], [0.907, 3.279, 9.091], [0.907, 4.842, 13.369], [0.907, 0.702, 9.994], [2.721, 3.296, 10.936], [0.907, 1.742, 13.41], [2.721, 2.256, 7.52], [2.721, 4.339, 7.561], [2.721, 4.716, 21.149], [0.907, 2.094, 18.401], [0.907, 3.657, 22.679], [0.907, 4.7, 19.304], [2.721, 2.111, 20.246], [0.907, 0.557, 22.72], [2.721, 1.071, 16.83], [2.721, 3.154, 16.871]], "layer": [0, 0, 0, 0, 0, 0, 0, 0, 1, 1, 1, 1, 1, 1, 1, 1]}, "structure": {"lattice_angstrom": [[3.5942, 0.0, 0.0], [0.0, 5.1071, 0.0], [0.0, 0.0, 29.16]], "symbols": ["Hf", "Hf", "S", "S", "S", "S", "S", "S", "Hf", "Hf", "S", "S", "S", "S", "S", "S"], "positions_angstrom": [[2.696, 0.693, 11.499], [0.899, 3.248, 8.741], [0.899, 4.77, 13.061], [0.899, 0.694, 9.645], [2.696, 3.248, 10.595], [0.899, 1.742, 13.041], [2.696, 2.208, 7.187], [2.696, 4.289, 7.188], [2.696, 4.631, 20.42], [0.899, 2.079, 17.662], [0.899, 3.59, 21.973], [0.899, 4.631, 18.566], [2.696, 2.078, 19.515], [0.899, 0.564, 21.974], [2.696, 1.03, 16.12], [2.696, 3.109, 16.099]], "layer": [0, 0, 0, 0, 0, 0, 0, 0, 1, 1, 1, 1, 1, 1, 1, 1]}, "run_times": ["r²SCAN+rVV10 relaxation of the lattice in the DFT code, 2 runs (16 atoms): 214 to 286 s each on 16 vCPUs (Intel Xeon).", "r²SCAN+rVV10 relaxation, 3 runs (8 to 16 atoms): 14 to 150 s each on 16 vCPUs (AMD EPYC, Intel Xeon).", "r²SCAN+rVV10 single points, 9 runs (16 atoms): 101 to 539 s each on 16 vCPUs (AMD EPYC, Intel Xeon).", "r²SCAN+rVV10 band edges, 4 runs (8 to 16 atoms): 7 to 21 s each on 16 vCPUs (AMD EPYC).", "r²SCAN spin–orbit band edges (8 atoms): 143 s on 16 vCPUs (Intel Xeon).", "HSE06 band edges, 2 runs (8 to 16 atoms): 107 to 159 s each on 16 vCPUs (AMD EPYC).", "r²SCAN spin–orbit band edges (16 atoms): 132 s on 60 vCPUs (AMD EPYC)."]}